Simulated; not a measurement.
{"formula": "Sr4Sn3O10", "space_group": "I4/mmm", "property": "Seebeck coefficient against doping and temperature", "of": {"carriers": "holes"}, "method": {"name": "Boltzmann equation at a constant relaxation time, on HSE06's bands with spin–orbit coupling, as our own script fitted them to its levels and r²SCAN's", "program": "The DFT code and BoltzTraP2 26.3.1"}, "notes": ["BoltzTraP2 interpolated the bands from 50 k-points that symmetry leaves distinct, and misses further points near the edges by about 12 meV.", "Each mass is that of one parabolic band with as many holes and the same conductivity or Seebeck coefficient.", "The values without an axis are for grains of all orientations side by side.", "While one sign of carrier conducts, the coefficient depends on how the relaxation time changes with energy, and not on its length. The second set of values has scattering in proportion to the density of states, which in doped crystals missed measurements by more, nearly always falling short, and sometimes had the wrong sign.", "Doping only moves the Fermi level in the static crystal's bands, which is crude at 10²¹ per cm³. Phonon drag and polarons are left out, and whether the crystal can be so doped or so heated isn't calculated.", "The remaining notes are on the crystal's structure and ground state.", "The gap in r²SCAN is typically 20 to 30% too narrow, by our tests."], "caution": "Some of these results are doubtful; see the notes after them.", "structure": {"cell": {"a": 4.063, "c": 28.78}, "sites": [["Sr", "4e", 0, 0, 0.2963], ["Sr", "4e", 0, 0, 0.4304], ["Sn", "2a", 0, 0, 0], ["Sn", "4e", 0, 0, 0.1416], ["O", "4c", 0, 0.5, 0], ["O", "4e", 0, 0, 0.0706], ["O", "4e", 0, 0, 0.2126], ["O", "8g", 0, 0.5, 0.14]], "relaxed_in": "r²SCAN", "starting_structure": "a calculated one from the Open Quantum Materials Database"}, "values": {"seebeck_coefficient_microvolt_per_K": null}, "ground_state": {"method": "r²SCAN", "program": "dft", "energy_above_hull_meV_per_atom": 20, "magnetic_order": "none"}, "notes_on_the_results": {"notes": ["The interpolation misses further points near the edges by about 12 meV, which is more than our check allows. So the figures are only a guide, and aren't counted as this crystal's values.", "The bands are r²SCAN's, corrected by a fit to HSE06's own levels at 36 k-points. Near the edges the fit misses a point that is left out of it by about 6 meV, on average.", "The bands have a gap of 3.62 eV, against a gap of 2.71 eV in r²SCAN with spin–orbit coupling.", "Within 0.3 eV of their top, the valence bands have maxima at the zone-boundary point k = (0.5, 0.5, 0.5) (one valley), at the zone-boundary point k = (0.5, 0.5, 0.5) (one valley, 0.10 eV lower), at the zone-boundary point k = (0.5, 0.5, 0) (one valley, 0.15 eV lower), at the zone-boundary point k = (0.5, 0.5, 0) (2 valleys, 0.24 eV lower) and further off at other points. Here k is in the reciprocal axes of the conventional cell. Valleys with a barrier of under 15 meV between them count as one.", "The highest power factor is sought among the dopings of 10¹⁷ to 10²¹ per cm³ that give the coefficient the carriers' own sign, and leave the Fermi level within 0.5 eV of the gap. At 300, 600 and 900 K it is still rising at one of those limits."], "on_the_method": {"known_error": "In our only tests with gaps over 1 eV in r²SCAN, on three oxides and TiCoSb, whose gaps reach 2.2 eV, it fell short of all 14 measured coefficients, typically by a third."}}, "run_times": {"this_property": ["r²SCAN+SOC single point with band energies, 4 runs (17 atoms, 49 k-points): from 11 s (bands at 7 k-points) to 29 s (bands at 53 k-points) on 16 vCPUs (AMD EPYC), summing to 69 s.", "Gaussian-process model of a hybrid's correction to the bands, 3 runs: 1 to 2 s each on 4 vCPUs (AMD EPYC), summing to 5 s.", "HSE06+SOC single point with band energies, 3 runs (17 atoms, 25 k-points, light settings): from 2.4 min to 2.6 min (both of those: bands at 9 k-points) on 16 vCPUs (AMD EPYC), summing to 7.5 min.", "BoltzTraP2, band interpolation and Boltzmann transport (17 atoms, 16 bands, 50 irreducible k-points): 7 s on 4 vCPUs (AMD EPYC).", "BoltzTraP2, band interpolation and search for valleys (17 atoms, 16 bands, 50 irreducible k-points): 4 s on 4 vCPUs (AMD EPYC).", "Together these used 2.3 vCPU-hours."]}}